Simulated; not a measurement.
{"formula": "Na5InBr6", "space_group": "C2/m", "property": "band gap", "method": {"name": "HSE06, without phonons or spin–orbit coupling, but for the values that name the coupling", "program": "dft", "known_error": "In our tests on 31 oxides and halides of Zn, Cd, Ga, In, Ge, Sn or Sb, HSE06's gap was nearly always narrower than the measured one, by 0.55 eV on average."}, "notes": ["Coordinates of k are in the reciprocal axes of the conventional cell."], "structure": {"cell": {"a": 7.413, "b": 12.821, "c": 7.378, "beta": 109.71}, "sites": [["Na", "2a", 0, 0, 0], ["Na", "4g", 0, 0.3385, 0], ["Na", "4h", 0, 0.1681, 0.5], ["In", "2d", 0, 0.5, 0.5], ["Br", "4i", 0.2348, 0, 0.763], ["Br", "8j", 0.2357, 0.1769, 0.241]], "relaxed_in": "r²SCAN+rVV10", "starting_structure": "a calculated one from the Alexandria database"}, "values": {"band_gap_eV": 3.88, "gap_type": "direct", "valence_top_at": "zone-boundary point k = (0, 0, 0.5)", "conduction_bottom_at": "zone-boundary point k = (0, 0, 0.5)", "least_direct_gap_eV": 3.88, "band_gap_with_spin_orbit_eV": 3.86}, "ground_state": {"method": "r²SCAN+rVV10", "program": "dft", "energy_above_hull_meV_per_atom": 31, "band_gap_eV": 3.45, "magnetic_order": "none"}, "notes_on_the_results": {"notes": ["The valence bands are as high at a point near k = (0.24, 0, 0.28), to within 0.01 eV.", "The gap with spin–orbit coupling is HSE06's, less the 0.02 eV that the coupling takes from the gap in r²SCAN on this structure."]}, "run_times": {"this_property": ["HSE06 single point with band energies (12 atoms, 3×3×3 k-mesh, bands at 8 k-points): 16 s on 16 vCPUs (Intel Xeon).", "r²SCAN single point, 2 runs (12 atoms): 8 s (3×3×3 k-mesh) and 23 s (5×5×5 k-mesh) on 4 vCPUs (Intel Xeon).", "r²SCAN single point with band energies (12 atoms, 3×3×3 k-mesh, bands at 77 k-points): 9 s on 16 vCPUs (Intel Xeon).", "r²SCAN single point with band energies, 2 runs (12 atoms, 3×3×3 k-mesh): 18 s (bands at 42 k-points) and 18 s (bands at 27 k-points) on 4 vCPUs (Intel Xeon).", "r²SCAN+SOC single point with band energies (12 atoms, 3×3×3 k-mesh, with a search for the band edges over many further k-points): 12 s on 16 vCPUs (Intel Xeon).", "Together these used 14 vCPU-minutes.", "Of these, the runs added for a study of the band edges with spin–orbit coupling (methods run: r²SCAN, r²SCAN+SOC) used 10 vCPU-minutes.", "A calculation may also rest on runs that weren't added for it."]}}